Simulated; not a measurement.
{"formula": "RbPt2S3", "space_group": "R-3m", "property": "point defect", "of": {"defect": "Rb vacancy"}, "method": {"name": "HSE06 supercell at one k-point, with the atoms held where r²SCAN left them after a search in PBEsol, and corrected for its size", "program": "VASP 6.6.1, with our DFT code for the band gap and the permittivities, and pydefect 0.10.1 for the correction"}, "notes": ["Charges from +3 to −1 were calculated, in a supercell of 48 atoms whose images lie 10.6 Å apart. There, at one mean-value k-point, away from Γ, VASP relaxed eleven defect structures with PBEsol, and then, with r²SCAN, the best at each charge that the defect held. A relaxation stops, often at its first step in the second functional, once it is predicted to gain under 4 meV more in the first or 8 meV in the second, and that gain is counted. One that runs out of steps may have up to 50 meV left. The size correction (after Kumagai and Oba) uses a static permittivity of 5.3 to 12.5 by axis.", "This method has missed carriers that trap themselves on low-spin Co in its oxides, so it may miss one on Pt here, and a level near a band edge may in truth be deeper.", "The remaining notes are on the crystal's structure and ground state.", "The gap in r²SCAN is typically 20 to 30% too narrow, by our tests.", "With spin–orbit coupling a gap in r²SCAN is usually too narrow, so it needn't be nearer the real one than the gap without."], "caution": "Some of these results are doubtful; see the notes after them.", "structure": {"cell": {"a": 7.096, "c": 20.192}, "sites": [["Rb", "6c", 0, 0, 0.194], ["Pt", "3a", 0, 0, 0], ["Pt", "9e", 0.5, 0, 0], ["S", "18h", 0.1628, 0.8372, 0.6086]], "relaxed_in": "r²SCAN", "starting_structure": "a calculated one from the Materials Cloud three-dimensional crystals database, as copied in the data set Massive Atomic Diversity"}, "values": {"host_band_gap_eV": 2.17, "stable_charges": [0, -1], "further_charges_may_be_stable": true, "transition_levels": [{"charges": "0/-1", "above_valence_band_eV": null, "below_conduction_band_eV": null}]}, "ground_state": {"method": "r²SCAN", "program": "our DFT code", "energy_above_hull_meV_per_atom": 0, "magnetic_order": "none"}, "notes_on_the_results": {"notes": ["VASP then ran HSE06 on three of the defect's structures and on the perfect cell, with the atoms held. Those are the states that were stable in r²SCAN or might become so, and the hybrid hasn't tested any other charge. The valence-band top is the perfect cell's highest level, moved by r²SCAN's step from its k-point to the true top, and the gap of 2.2 eV is HSE06's by our DFT code. These values leave out spin–orbit coupling, which narrows the ground state's gap by 0.10 eV.", "A carrier is widely spread in the hybrid. In so small a cell its exchange with itself and the size correction then make its level too deep, so that isn't settled. In our tests such acceptors came out 0.15 to 0.35 eV deeper than measured.", "A charge of +1 isn't counted, since its last carriers are probably the band's own, which only so small a cell holds near the defect.", "As the Fermi level rises through the gap, the defect's charge seems to go from +1 to 0, then −1. (+1/0) isn't settled, and came out 0.14 eV above the valence-band top and 2.03 eV below the conduction-band bottom. (0/−1) isn't settled, and came out 0.42 eV above the valence-band top and 1.75 eV below the conduction-band bottom.", "Counting from the valence-band top, the study from r²SCAN's energies, in the same gap, has (0/−1) at 0.22 eV.", "At a charge of +1, its 9 nearest S (at first 3.45 to 3.91 Å away) move by under 0.05 Å on average, and its 4 nearest Pt (at first 3.48 to 3.92 Å away) move about 0.05 Å inwards. At a charge of 0, with one unpaired electron and 76% of the atoms' spin on four Pt and four S, its 9 nearest S (at first 3.45 to 3.91 Å away) move by under 0.05 Å on average, and its 4 nearest Pt (at first 3.48 to 3.92 Å away) move by under 0.05 Å on average. At a charge of −1, its 9 nearest S (at first 3.45 to 3.91 Å away) move by under 0.05 Å on average, and its 4 nearest Pt (at first 3.48 to 3.92 Å away) move about 0.05 Å outwards.", "At a charge of +1 and 0 a carrier has a wide orbital, which in so small a cell gains up to 0.11 eV too much by exchange with itself, so it may be bound that much less."], "on_the_method": {"known_error": "This sort of defect wasn't checked systematically, but donors' levels deeper than 0.1 eV were 0.3 eV from measured ones on average, and anion vacancies' 0.5 eV."}}, "run_times": {"this_property": ["Our DFT code, r²SCAN single point (12 atoms, 50 k-points): 7 s on 4 vCPUs (AMD EPYC).", "Our DFT code, HSE06 single point with band energies (12 atoms, 4×4×4 k-mesh, bands at 1 k-point): 53 s on 16 vCPUs (AMD EPYC).", "Our DFT code, r²SCAN single point with band energies (12 atoms, 4×4×4 k-mesh, bands at 4 k-points): 9 s on 4 vCPUs (AMD EPYC).", "Our DFT code, r²SCAN DFPT Γ-point phonons, permittivity and Born charges with their ground state (12 atoms, 108 k-points, further k-points of its own for the field's response): 54 s on 16 vCPUs (AMD EPYC).", "pydefect, finite-size charge corrections, 14 runs: 2 to 3 s each on 4 vCPUs (AMD EPYC), summing to 35 s.", "Its runs, timed or not, include those on the perfect crystal, and the semilocal search for the defect's structures."]}}